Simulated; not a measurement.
{"formula": "NiSi2", "space_group": "Fm-3m", "property": "lattice thermal conductivity", "of": {"temperature_K": 300}, "method": {"name": "the phonons' Boltzmann equation with three-phonon, four-phonon and isotope scattering but none by electrons, and wave-like tunnelling between branches, on forces from r²SCAN", "program": "The DFT code, phono3py 4.13 and FourPhonon 1.3, with our own scripts for the force constants", "known_error": "In our test on six metals, against the lattice's part in published calculations that have the electrons' scattering, three came within 15% and three were about 2 to 4 times too high, and four carbides and nitrides that we checked for their high values were 4 to 9 times too high."}, "notes": ["The conductivity is a mean over directions, for the perfect lattice as it is at 0 K, whether or not that survives to this temperature.", "The force constants were fitted to the forces in 70 randomly displaced supercells, without the long-range forces of Born charges, which need a gap.", "In r²SCAN the crystal has no gap, or one of under 0.1 eV. Heat that electrons carry, which is most of a good metal's, is left out, and so is their scattering of phonons. In our test, InAs, InSb and black phosphorus, whose calculated gaps are under 0.1 eV, came within 13% of their measured conductivities. Cu, TiC and θ-TaN came within 15% of the lattice's part in published calculations that have that scattering, but W was 4 times as high. Al was about 2 to 3.5 times as high as published even without it.", "The strongest bonds set the cubic forces' share, which says little of a loosely held atom.", "The carriers' medians are weighted by the heat that each mode carries, and that of the free path needn't be the product of the other two. These medians follow whichever modes still carry the heat, so more scattering can raise them.", "Branches are counted from the lowest at each wavevector.", "The phonons' mesh has 4,913 wavevectors, and a listed mode's share of the heat is that of all its equivalent wavevectors together. The modes nearest Γ also stand for the longer waves that the mesh misses, so their shares, and those of the lowest frequencies, depend on the mesh.", "Tunnelling between branches is in the conductivity, and is left out of the shares of the heat and of the medians. Tunnelling isn't calculated again for any figure in grains, with one isotope or without four-phonon scattering.", "The grains' walls are taken to scatter every phonon.", "The heat capacity and the diffusivity too are the vibrations' alone.", "The supercells' electrons are smeared by 0.2 eV, which weakens any anomaly that comes from the Fermi surface.", "Wavevectors q are in the reciprocal axes of the conventional cell."], "structure": {"cell": {"a": 5.384}, "sites": [["Ni", "4a", 0, 0, 0], ["Si", "8c", 0.25, 0.25, 0.25]], "relaxed_in": "r²SCAN", "starting_structure": "a measured one from the Crystallography Open Database"}, "values": {"conductivity_W_per_m_K": 35, "isotopically_pure_conductivity_W_per_m_K": 37, "conductivity_in_100_nm_grains_W_per_m_K": 25, "lattice_thermal_diffusivity_mm2_per_s": 13, "isochoric_heat_capacity_MJ_per_m3_K": 2.71, "heat_carriers": {"median_free_path_nm": 30, "median_speed_km_per_s": 3.9, "median_lifetime_ps": 7.1, "percent_of_heat_capacity_that_carries_half_the_heat": 7.7}, "frequency_below_which_heat_is_carried_cm-1": {"50%": 141, "90%": 293}, "percent_of_heat_by_frequency_cm-1": {"0 to 50": 12, "50 to 100": 15, "100 to 150": 27, "150 to 200": 23, "200 to 250": 9, "250 to 300": 4, "300 to 350": 7, "over 350": 2}, "percent_of_heat_by_branch": {"1": 25, "2": 35, "3": 27, "4": 1, "5": 2, "6": 6, "7 to 9": 3}, "modes_that_carry_the_most_heat": [{"branch": 3, "at": "q = (1/17, 1/17, 1/17)", "equivalent_wavevectors": 8, "frequency_cm-1": 49, "speed_km_per_s": 7.7, "lifetime_ps": 55, "percent_of_heat": 3.0}, {"branch": 3, "at": "q = (3/17, 1/17, 1/17)", "equivalent_wavevectors": 24, "frequency_cm-1": 85, "speed_km_per_s": 6.9, "lifetime_ps": 18, "percent_of_heat": 1.7}, {"branch": 3, "at": "q = (2/17, 0, 0)", "equivalent_wavevectors": 6, "frequency_cm-1": 47, "speed_km_per_s": 6.3, "lifetime_ps": 62, "percent_of_heat": 1.6}, {"branch": 1, "at": "q = (3/17, 1/17, 1/17)", "equivalent_wavevectors": 24, "frequency_cm-1": 43, "speed_km_per_s": 4.2, "lifetime_ps": 36, "percent_of_heat": 1.2}, {"branch": 3, "at": "q = (2/17, 2/17, 0)", "equivalent_wavevectors": 12, "frequency_cm-1": 75, "speed_km_per_s": 6.8, "lifetime_ps": 24, "percent_of_heat": 1.2}, {"branch": 3, "at": "q = (5/17, 3/17, 1/17)", "equivalent_wavevectors": 48, "frequency_cm-1": 143, "speed_km_per_s": 5.6, "lifetime_ps": 10, "percent_of_heat": 1.1}, {"branch": 2, "at": "q = (1/17, 1/17, 1/17)", "equivalent_wavevectors": 8, "frequency_cm-1": 21, "speed_km_per_s": 3.2, "lifetime_ps": 100, "percent_of_heat": 1.0}, {"branch": 1, "at": "q = (1/17, 1/17, 1/17)", "equivalent_wavevectors": 8, "frequency_cm-1": 21, "speed_km_per_s": 3.2, "lifetime_ps": 100, "percent_of_heat": 1.0}], "heat_capacity_weighted_anharmonic_linewidth_percent_of_frequency": 0.53, "cubic_forces_at_classical_thermal_displacements_percent_of_harmonic": 16, "four_phonon_percent_of_heat_carrying_phonons_scattering": 6, "tunnelling_percent_of_conductivity": 1}, "ground_state": {"method": "r²SCAN", "program": "dft", "energy_above_hull_meV_per_atom": 0, "magnetic_order": "none"}, "notes_on_the_results": {"notes": ["The conductivity would be 7% higher without four-phonon scattering, and 5% lower in the relaxation-time approximation.", "Our own correction for the longest sound waves, which phono3py's mesh samples poorly, gives 4% of the conductivity.", "A separate calculation of its harmonic spectrum, by frozen waves, found no imaginary mode at its own wavevectors."]}, "run_times": {"this_property": ["Drawing of randomly displaced supercells: 1 s on 4 vCPUs (Intel Xeon).", "r²SCAN single point, 70 runs: from 8 s (18 atoms, 84 k-points) to 67 s (30 atoms, 126 k-points) on 16 vCPUs, summing to 26 min.", "r²SCAN single point, 4 runs (18 atoms, 4×4×4 k-mesh): 23 to 28 s each on 4 vCPUs, summing to 1.7 min.", "phono3py and FourPhonon, phonon Boltzmann transport with three-phonon scattering and randomly sampled four-phonon processes, after a fit of force constants to given forces (3 atoms, 4,913 three-phonon q-points): 1.9 min on 16 vCPUs (AMD EPYC).", "Together these used 7.6 vCPU-hours."]}}